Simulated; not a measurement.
{"formula": "La4GeTeS2", "space_group": "P2/m", "property": "band gap", "method": {"name": "HSE06, without phonons or spin–orbit coupling, but for the values that name the coupling", "program": "dft", "known_error": "In our tests HSE06 closed several narrow gaps, of up to 0.3 eV, and an optical one of 0.75 eV. A zero can also be false where the real crystal has a lower symmetry."}, "notes": ["The calculation keeps the crystal's symmetry, so it could miss a gap that needs orbitals or charges to order, or atoms to pair."], "structure": {"cell": {"a": 7.419, "b": 4.331, "c": 7.585, "beta": 109.36}, "sites": [["La", "2m", 0.2686, 0, 0.7708], ["La", "2n", 0.2577, 0.5, 0.2403], ["Ge", "1a", 0, 0, 0], ["Te", "1f", 0, 0.5, 0.5], ["S", "1e", 0.5, 0.5, 0], ["S", "1g", 0.5, 0, 0.5]], "relaxed_in": "r²SCAN+rVV10", "starting_structure": "a calculated one from the Alexandria database"}, "values": {"band_gap_eV": 0.0, "band_gap_with_spin_orbit_eV": 0.0}, "ground_state": {"method": "r²SCAN+rVV10", "program": "dft", "energy_above_hull_meV_per_atom": 46, "band_gap_eV": 0.0, "band_gap_with_spin_orbit_eV": 0.0, "magnetic_order": "none"}, "notes_on_the_results": {"notes": ["When HSE06 is made self-consistent with spin–orbit coupling, there is still no gap."]}, "run_times": {"this_property": ["HSE06 single point with band energies (8 atoms, 72 k-points, bands at 6 k-points): 34 s on 16 vCPUs (AMD EPYC).", "r²SCAN+SOC single point with band energies (8 atoms, 120 k-points, with a search for the band edges over many further k-points): 24 s on 16 vCPUs (AMD EPYC).", "HSE06+SOC single point with band energies (8 atoms, 72 k-points, bands at 1 k-point): 2.7 min on 16 vCPUs (AMD EPYC).", "r²SCAN single point (8 atoms, 48 k-points): 10 s on 4 vCPUs (AMD EPYC).", "r²SCAN single point (8 atoms, 384 k-points): 13 s on 16 vCPUs (AMD EPYC).", "r²SCAN single point with band energies (8 atoms, 224 k-points, bands at 297 k-points): 15 s on 16 vCPUs (AMD EPYC).", "Together these used 67 vCPU-minutes."]}}